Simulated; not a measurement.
{"material": "amorphous Al₀.₆P₀.₄O₁.₃₈N₀.₃₅ on GaN", "family": "amorphous insulators on GaN and silicon carbide", "design": {"channel": "GaN", "host": "Al", "guest": "P", "share": 0.4, "nitrogen": 0.2}, "what": "one periodic stack of amorphous Al₀.₆P₀.₄O₁.₃₈N₀.₃₅ and GaN(0001), with two interfaces", "formula": "Al27Ga120H18N137O69P18", "method": "Quenched from the melt with the learned potential PET-MAD, and partly relaxed in r²SCAN with the channel's inner planes held. The barriers use this stack's line-up, HSE06 edges for the channel, and dielectric-dependent PBE0 edges for the vibrating glass. The channel is two mirrored halves, whose backs are capped with hydrogen and face each other across a gap.", "check_against_measurements": {"summary": "Barriers for holes were compared with 18 photoemission values from three groups, mostly of simple oxides on GaN. A change of insulator within one group's values was 0.63 eV off, against 1.03 eV for predicting no change, but among the metal oxides alone it was hardly better than predicting no change. Barriers for electrons failed the same check (1.6 eV off, no better than no change), and oxynitrides, the interface's own dipole and the other properties are unchecked.", "properties": {"barrier for holes": {"bar": "missed, with an error in a change of 0.63 eV, where 0.5 was allowed and predicting no change gives 1.03", "least_change_taken_as_resolved": "0.65 eV"}}, "failed": {"barrier for electrons": "an error in a change of 1.63 eV, against a bar of 0.50 and 1.60 for predicting no change"}}, "known_limit": "Against 12 measured cases on GaN and SiC, ten of this method's conduction edges were within about 0.8 eV, as often high as low. MgO's was about 3 eV too low, and that of an oxide of Al and Ti 1.5 eV too high. So a change in the barrier for electrons between insulators was no better than predicting none.", "caveats": ["By our own rule, a cell is partly crystallised if its cations' strongest Bragg peak is over half a perfect crystal's. Glassy ones have 0.15 to 0.4 of it, and some lie between.", "The hybrid's gaps of these glasses can miss those of real films by about 2 eV either way. Silica's is 9.9 eV against a measured 8.9 (Afanas'ev and Stesmans, 2000), and MgO's barriers on GaN are 2.3 eV for holes and 0.1 for electrons, against a measured 1.2 and 2.8 (Supardan and colleagues, 2019)."], "against_photoemission": "This very pair wasn't compared. In the check's Al₂O₃ on GaN, the insulator's conduction edge over the channel's valence edge is 0.13 eV above the median of 3 series of measurements (whose values span 0.8 eV), and the barrier for holes is within 0.1 eV of the median of 2 series of measurements (whose values span 0.8 eV). In the check's Al₀.₆₄Ti₀.₃₆O₁.₆₈ on GaN, the insulator's conduction edge over the channel's valence edge is 1.55 eV above one group's measured value, and the barrier for holes is 0.66 eV above one group's measured value. Nitrogen moves the valence edge, and this design may miss by another amount.", "quench_ps": 13.8, "partly_crystallised": false, "strongest_bragg_peak_of_the_cations": 0.189, "barriers_ev": {"electrons": 2.883, "holes": 1.326}, "r2scan_gap_at_one_k_point_ev": 1.242, "largest_force_left_ev_angstrom": 0.066, "structure_from_learned_potential": {"lattice_angstrom": [[9.567, 5.524, 0.0], [-9.567, 5.524, 0.0], [0.0, 0.0, 47.489]], "sites_fractional": [["Ga", 0.9985, 0.4943, 0.589], ["Ga", 0.161, 0.8268, 0.59], ["Ga", 0.9959, 0.9974, 0.5901], ["Ga", 0.1574, 0.3246, 0.5918], ["Ga", 0.3274, 0.6643, 0.5901], ["Ga", 0.3297, 0.1652, 0.5919], ["Ga", 0.4971, 0.4974, 0.5908], ["Ga", 0.6531, 0.8252, 0.5898], ["Ga", 0.496, 0.9916, 0.5917], ["Ga", 0.665, 0.3359, 0.5919], ["Ga", 0.8271, 0.6627, 0.5865], ["Ga", 0.8243, 0.1654, 0.5891], ["N", 0.1607, 0.6624, 0.5759], ["N", 0.3288, 0.9959, 0.5789], ["N", 0.1606, 0.1627, 0.5769], ["N", 0.3266, 0.4928, 0.5793], ["N", 0.4921, 0.8275, 0.5746], ["N", 0.4976, 0.3309, 0.5776], ["N", 0.6613, 0.6629, 0.5758], ["N", 0.8258, 0.9952, 0.579], ["N", 0.657, 0.1665, 0.5774], ["N", 0.8329, 0.4974, 0.5769], ["N", 0.9951, 0.831, 0.5768], ["N", 0.996, 0.3273, 0.5761], ["Ga", 0.1666, 0.6665, 0.5356], ["Ga", 0.3336, 0.9999, 0.537], ["Ga", 0.1665, 0.1668, 0.5362], ["Ga", 0.3324, 0.4991, 0.5369], ["Ga", 0.4989, 0.833, 0.5352], ["Ga", 0.4999, 0.3328, 0.5366], ["Ga", 0.6651, 0.6663, 0.5353], ["Ga", 0.8322, 0.9991, 0.5365], ["Ga", 0.6644, 0.1666, 0.5364], ["Ga", 0.8332, 0.4986, 0.5356], ["Ga", 0.0003, 0.8337, 0.5356], ["Ga", 0.0003, 0.3326, 0.5356], ["N", 0.0, 0.5, 0.5227], ["N", 0.1667, 0.8333, 0.5227], ["N", 0.0, 0.0, 0.5227], ["N", 0.1667, 0.3333, 0.5227], ["N", 0.3333, 0.6667, 0.5227], ["N", 0.3333, 0.1667, 0.5227], ["N", 0.5, 0.5, 0.5227], ["N", 0.6667, 0.8333, 0.5227], ["N", 0.5, 0.0, 0.5227], ["N", 0.6667, 0.3333, 0.5227], ["N", 0.8333, 0.6667, 0.5227], ["N", 0.8333, 0.1667, 0.5227], ["Ga", 0.0, 0.5, 0.4814], ["Ga", 0.1667, 0.8333, 0.4814], ["Ga", 0.0, 0.0, 0.4814], ["Ga", 0.1667, 0.3333, 0.4814], ["Ga", 0.3333, 0.6667, 0.4814], ["Ga", 0.3333, 0.1667, 0.4814], ["Ga", 0.5, 0.5, 0.4814], ["Ga", 0.6667, 0.8333, 0.4814], ["Ga", 0.5, 0.0, 0.4814], ["Ga", 0.6667, 0.3333, 0.4814], ["Ga", 0.8333, 0.6667, 0.4814], ["Ga", 0.8333, 0.1667, 0.4814], ["N", 0.1667, 0.6667, 0.468], ["N", 0.3333, 1.0, 0.468], ["N", 0.1667, 0.1667, 0.468], ["N", 0.3333, 0.5, 0.468], ["N", 0.5, 0.8333, 0.468], ["N", 0.5, 0.3333, 0.468], ["N", 0.6667, 0.6667, 0.468], ["N", 0.8333, 1.0, 0.468], ["N", 0.6667, 0.1667, 0.468], ["N", 0.8333, 0.5, 0.468], ["N", 0.0, 0.8333, 0.468], ["N", 1.0, 0.3333, 0.468], ["Ga", 0.1667, 0.6667, 0.4268], ["Ga", 0.3333, 1.0, 0.4268], ["Ga", 0.1667, 0.1667, 0.4268], ["Ga", 0.3333, 0.5, 0.4268], ["Ga", 0.5, 0.8333, 0.4268], ["Ga", 0.5, 0.3333, 0.4268], ["Ga", 0.6667, 0.6667, 0.4268], ["Ga", 0.8333, 1.0, 0.4268], ["Ga", 0.6667, 0.1667, 0.4268], ["Ga", 0.8333, 0.5, 0.4268], ["Ga", 0.0, 0.8333, 0.4268], ["Ga", 1.0, 0.3333, 0.4268], ["N", 0.0, 0.5, 0.4133], ["N", 0.1667, 0.8333, 0.4133], ["N", 0.0, 0.0, 0.4133], ["N", 0.1667, 0.3333, 0.4133], ["N", 0.3333, 0.6667, 0.4133], ["N", 0.3333, 0.1667, 0.4133], ["N", 0.5, 0.5, 0.4133], ["N", 0.6667, 0.8333, 0.4133], ["N", 0.5, 0.0, 0.4133], ["N", 0.6667, 0.3333, 0.4133], ["N", 0.8333, 0.6667, 0.4133], ["N", 0.8333, 0.1667, 0.4133], ["Ga", 0.0, 0.5, 0.3721], ["Ga", 0.1667, 0.8333, 0.3721], ["Ga", 0.0, 0.0, 0.3721], ["Ga", 0.1667, 0.3333, 0.3721], ["Ga", 0.3333, 0.6667, 0.3721], ["Ga", 0.3333, 0.1667, 0.3721], ["Ga", 0.5, 0.5, 0.3721], ["Ga", 0.6667, 0.8333, 0.3721], ["Ga", 0.5, 0.0, 0.3721], ["Ga", 0.6667, 0.3333, 0.3721], ["Ga", 0.8333, 0.6667, 0.3721], ["Ga", 0.8333, 0.1667, 0.3721], ["N", 0.1667, 0.6667, 0.3586], ["N", 0.3333, 1.0, 0.3586], ["N", 0.1667, 0.1667, 0.3586], ["N", 0.3333, 0.5, 0.3586], ["N", 0.5, 0.8333, 0.3586], ["N", 0.5, 0.3333, 0.3586], ["N", 0.6667, 0.6667, 0.3586], ["N", 0.8333, 1.0, 0.3586], ["N", 0.6667, 0.1667, 0.3586], ["N", 0.8333, 0.5, 0.3586], ["N", 0.0, 0.8333, 0.3586], ["N", 1.0, 0.3333, 0.3586], ["H", 0.3333, 1.0, 0.3371], ["H", 0.1667, 0.1667, 0.3371], ["H", 0.3333, 0.5, 0.3371], ["H", 0.5, 0.8333, 0.3371], ["H", 0.6667, 0.6667, 0.3371], ["H", 0.6667, 0.1667, 0.3371], ["H", 0.8333, 0.5, 0.3371], ["H", 0.0, 0.8333, 0.3371], ["H", 1.0, 0.3333, 0.3371], ["Ga", 0.0204, 0.501, 0.9961], ["Ga", 0.1719, 0.8391, 0.9988], ["Ga", 0.0046, 0.0081, 0.006], ["Ga", 0.1699, 0.3536, 0.9979], ["Ga", 0.3429, 0.672, 0.9976], ["Ga", 0.3371, 0.1682, 0.9986], ["Ga", 0.5009, 0.5043, 0.0014], ["Ga", 0.6706, 0.8385, 0.9997], ["Ga", 0.4985, 0.0005, 0.0001], ["Ga", 0.668, 0.3418, 0.0047], ["Ga", 0.8362, 0.6719, 0.9989], ["Ga", 0.8329, 0.1843, 0.9998], ["N", 0.1733, 0.6738, 0.0118], ["N", 0.3333, 0.0011, 0.014], ["N", 0.1711, 0.1794, 0.0111], ["N", 0.3386, 0.5069, 0.0145], ["N", 0.5066, 0.8389, 0.0137], ["N", 0.4987, 0.337, 0.0149], ["N", 0.6699, 0.6721, 0.0133], ["N", 0.8365, 0.0118, 0.0114], ["N", 0.663, 0.1687, 0.0137], ["N", 0.8422, 0.5081, 0.0133], ["N", 0.0054, 0.8403, 0.0133], ["N", 0.998, 0.3336, 0.0149], ["Ga", 0.1674, 0.6668, 0.0534], ["Ga", 0.3331, 0.9996, 0.0546], ["Ga", 0.1699, 0.1713, 0.0543], ["Ga", 0.3339, 0.5013, 0.0547], ["Ga", 0.4996, 0.8329, 0.0543], ["Ga", 0.4992, 0.3337, 0.0553], ["Ga", 0.6671, 0.6669, 0.0545], ["Ga", 0.832, 0.0015, 0.0548], ["Ga", 0.6657, 0.1659, 0.055], ["Ga", 0.8366, 0.5023, 0.0542], ["Ga", 0.001, 0.8323, 0.055], ["Ga", 0.0, 0.3343, 0.0549], ["N", 0.0, 0.5, 0.0682], ["N", 0.1667, 0.8333, 0.0682], ["N", 0.0, 0.0, 0.0682], ["N", 0.1667, 0.3333, 0.0682], ["N", 0.3333, 0.6667, 0.0682], ["N", 0.3333, 0.1667, 0.0682], ["N", 0.5, 0.5, 0.0682], ["N", 0.6667, 0.8333, 0.0682], ["N", 0.5, 0.0, 0.0682], ["N", 0.6667, 0.3333, 0.0682], ["N", 0.8333, 0.6667, 0.0682], ["N", 0.8333, 0.1667, 0.0682], ["Ga", 0.0, 0.5, 0.1094], ["Ga", 0.1667, 0.8333, 0.1094], ["Ga", 0.0, 0.0, 0.1094], ["Ga", 0.1667, 0.3333, 0.1094], ["Ga", 0.3333, 0.6667, 0.1094], ["Ga", 0.3333, 0.1667, 0.1094], ["Ga", 0.5, 0.5, 0.1094], ["Ga", 0.6667, 0.8333, 0.1094], ["Ga", 0.5, 0.0, 0.1094], ["Ga", 0.6667, 0.3333, 0.1094], ["Ga", 0.8333, 0.6667, 0.1094], ["Ga", 0.8333, 0.1667, 0.1094], ["N", 0.1667, 0.6667, 0.1229], ["N", 0.3333, 1.0, 0.1229], ["N", 0.1667, 0.1667, 0.1229], ["N", 0.3333, 0.5, 0.1229], ["N", 0.5, 0.8333, 0.1229], ["N", 0.5, 0.3333, 0.1229], ["N", 0.6667, 0.6667, 0.1229], ["N", 0.8333, 1.0, 0.1229], ["N", 0.6667, 0.1667, 0.1229], ["N", 0.8333, 0.5, 0.1229], ["N", 0.0, 0.8333, 0.1229], ["N", 1.0, 0.3333, 0.1229], ["Ga", 0.1667, 0.6667, 0.1641], ["Ga", 0.3333, 1.0, 0.1641], ["Ga", 0.1667, 0.1667, 0.1641], ["Ga", 0.3333, 0.5, 0.1641], ["Ga", 0.5, 0.8333, 0.1641], ["Ga", 0.5, 0.3333, 0.1641], ["Ga", 0.6667, 0.6667, 0.1641], ["Ga", 0.8333, 1.0, 0.1641], ["Ga", 0.6667, 0.1667, 0.1641], ["Ga", 0.8333, 0.5, 0.1641], ["Ga", 0.0, 0.8333, 0.1641], ["Ga", 1.0, 0.3333, 0.1641], ["N", 0.0, 0.5, 0.1775], ["N", 0.1667, 0.8333, 0.1775], ["N", 0.0, 0.0, 0.1775], ["N", 0.1667, 0.3333, 0.1775], ["N", 0.3333, 0.6667, 0.1775], ["N", 0.3333, 0.1667, 0.1775], ["N", 0.5, 0.5, 0.1775], ["N", 0.6667, 0.8333, 0.1775], ["N", 0.5, 0.0, 0.1775], ["N", 0.6667, 0.3333, 0.1775], ["N", 0.8333, 0.6667, 0.1775], ["N", 0.8333, 0.1667, 0.1775], ["Ga", 0.0, 0.5, 0.2188], ["Ga", 0.1667, 0.8333, 0.2188], ["Ga", 0.0, 0.0, 0.2188], ["Ga", 0.1667, 0.3333, 0.2188], ["Ga", 0.3333, 0.6667, 0.2188], ["Ga", 0.3333, 0.1667, 0.2188], ["Ga", 0.5, 0.5, 0.2188], ["Ga", 0.6667, 0.8333, 0.2188], ["Ga", 0.5, 0.0, 0.2188], ["Ga", 0.6667, 0.3333, 0.2188], ["Ga", 0.8333, 0.6667, 0.2188], ["Ga", 0.8333, 0.1667, 0.2188], ["N", 0.1667, 0.6667, 0.2322], ["N", 0.3333, 1.0, 0.2322], ["N", 0.1667, 0.1667, 0.2322], ["N", 0.3333, 0.5, 0.2322], ["N", 0.5, 0.8333, 0.2322], ["N", 0.5, 0.3333, 0.2322], ["N", 0.6667, 0.6667, 0.2322], ["N", 0.8333, 1.0, 0.2322], ["N", 0.6667, 0.1667, 0.2322], ["N", 0.8333, 0.5, 0.2322], ["N", 0.0, 0.8333, 0.2322], ["N", 1.0, 0.3333, 0.2322], ["H", 0.3333, 1.0, 0.2537], ["H", 0.1667, 0.1667, 0.2537], ["H", 0.3333, 0.5, 0.2537], ["H", 0.5, 0.8333, 0.2537], ["H", 0.6667, 0.6667, 0.2537], ["H", 0.6667, 0.1667, 0.2537], ["H", 0.8333, 0.5, 0.2537], ["H", 0.0, 0.8333, 0.2537], ["H", 1.0, 0.3333, 0.2537], ["N", 0.5756, 0.8941, 0.9063], ["O", 0.9299, 0.3016, 0.6797], ["Al", 0.6837, 0.0895, 0.6495], ["O", 0.3117, 0.2103, 0.8688], ["Al", 0.0565, 0.6866, 0.9393], ["Al", 0.684, 0.8407, 0.8883], ["O", 0.9313, 0.7687, 0.8623], ["O", 0.824, 0.3237, 0.7725], ["O", 0.2643, 0.8617, 0.6975], ["O", 0.7585, 0.3206, 0.7136], ["Al", 0.1566, 0.1516, 0.6437], ["Al", 0.4943, 0.3241, 0.9487], ["N", 0.0668, 0.475, 0.8203], ["Al", 0.4744, 0.3504, 0.8793], ["P", 0.8615, 0.268, 0.7093], ["O", 0.682, 0.8568, 0.9602], ["Al", 0.9682, 0.7157, 0.7622], ["P", 0.264, 0.1892, 0.8379], ["N", 0.1437, 0.0327, 0.8302], ["Al", 0.7558, 0.7703, 0.94], ["O", 0.2558, 0.6926, 0.7963], ["P", 0.2191, 0.9906, 0.7562], ["P", 0.481, 0.8038, 0.6385], ["N", 0.1658, 0.4456, 0.7745], ["P", 0.807, 0.3834, 0.9494], ["P", 0.5095, 0.6111, 0.8419], ["O", 0.2112, 0.2951, 0.8319], ["N", 0.5343, 0.9617, 0.6285], ["O", 0.7861, 0.4668, 0.8119], ["Al", 0.1249, 0.8859, 0.8534], ["Al", 0.5851, 0.2203, 0.6995], ["O", 0.9614, 0.7073, 0.9125], ["O", 0.9602, 0.7141, 0.7249], ["O", 0.3104, 0.1867, 0.6287], ["O", 0.858, 0.8594, 0.9066], ["O", 0.4076, 0.0301, 0.9099], ["O", 0.0435, 0.1758, 0.7857], ["P", 0.5959, 0.0629, 0.8259], ["Al", 0.3515, 0.003, 0.9443], ["O", 0.4842, 0.9716, 0.9612], ["O", 0.7008, 0.411, 0.6299], ["O", 0.8279, 0.2678, 0.9623], ["Al", 0.0225, 0.0068, 0.7999], ["O", 0.819, 0.2139, 0.626], ["Al", 0.0763, 0.2901, 0.7531], ["O", 0.4936, 0.4766, 0.9626], ["O", 0.7826, 0.016, 0.6618], ["O", 0.9677, 0.0149, 0.7112], ["N", 0.6895, 0.5595, 0.6742], ["O", 0.8101, 0.6711, 0.628], ["N", 0.6478, 0.9607, 0.8166], ["O", 0.5861, 0.2982, 0.7827], ["O", 0.4697, 0.5467, 0.6998], ["O", 0.1946, 0.0308, 0.7244], ["O", 0.0855, 0.6198, 0.6769], ["P", 0.4366, 0.1729, 0.7953], ["P", 0.7384, 0.9121, 0.8347], ["Al", 0.1254, 0.3384, 0.8071], ["N", 0.7207, 0.2307, 0.8225], ["P", 0.2409, 0.5596, 0.944], ["O", 0.5057, 0.331, 0.7014], ["P", 0.7471, 0.3356, 0.8887], ["O", 0.1152, 0.9406, 0.8898], ["Al", 0.2432, 0.6682, 0.8332], ["O", 0.4396, 0.812, 0.7233], ["O", 0.1676, 0.2388, 0.7298], ["O", 0.4896, 0.7935, 0.6708], ["O", 0.4826, 0.5008, 0.8639], ["O", 0.6147, 0.1718, 0.6682], ["O", 0.1026, 0.273, 0.6315], ["Al", 0.9769, 0.813, 0.6417], ["O", 0.801, 0.9915, 0.8623], ["O", 0.1795, 0.8429, 0.9581], ["Al", 0.4639, 0.5303, 0.9286], ["N", 0.3362, 0.1278, 0.7696], ["N", 0.3643, 0.1576, 0.9607], ["O", 0.6676, 0.3643, 0.9643], ["O", 0.4811, 0.0616, 0.7195], ["Al", 0.9759, 0.3206, 0.6441], ["O", 0.2789, 0.8876, 0.7483], ["P", 0.7292, 0.3179, 0.7944], ["N", 0.1418, 0.4565, 0.9686], ["P", 0.6771, 0.5277, 0.6412], ["O", 0.8487, 0.7255, 0.9622], ["N", 0.6406, 0.758, 0.8513], ["O", 0.8487, 0.9108, 0.8144], ["P", 0.1246, 0.113, 0.711], ["N", 0.3846, 0.6838, 0.9581], ["O", 0.9341, 0.5292, 0.9603], ["Al", 0.8881, 0.4064, 0.835], ["O", 0.6332, 0.3547, 0.8737], ["O", 0.7038, 0.1827, 0.89], ["O", 0.5832, 0.7587, 0.6254], ["O", 0.8109, 0.6723, 0.7773], ["O", 0.5149, 0.0291, 0.8533], ["O", 0.9645, 0.7976, 0.6779], ["Al", 0.0781, 0.7444, 0.6962], ["N", 0.4086, 0.2416, 0.8208], ["Al", 0.5231, 0.7311, 0.7013], ["P", 0.1262, 0.5555, 0.7869], ["O", 0.4761, 0.3824, 0.9152], ["O", 0.0318, 0.5983, 0.7712], ["O", 0.1605, 0.6185, 0.9272], ["O", 0.881, 0.417, 0.8704], ["P", 0.5742, 0.4903, 0.7003], ["O", 0.4838, 0.0583, 0.8022], ["O", 0.3758, 0.6204, 0.838], ["O", 0.6776, 0.5647, 0.7243], ["O", 0.0207, 0.9821, 0.6298], ["Al", 0.5387, 0.0227, 0.8916], ["N", 0.786, 0.4045, 0.9185], ["O", 0.5575, 0.5685, 0.8141], ["O", 0.5399, 0.5062, 0.6292], ["O", 0.6165, 0.6758, 0.9162], ["N", 0.0752, 0.9079, 0.7725], ["O", 0.7115, 0.8062, 0.7047], ["Al", 0.8082, 0.9874, 0.6956], ["O", 0.2908, 0.4885, 0.9221], ["O", 0.0357, 0.4851, 0.6273], ["N", 0.3225, 0.6953, 0.629], ["O", 0.982, 0.333, 0.7301], ["O", 0.195, 0.7786, 0.8479], ["O", 0.1039, 0.7744, 0.6281], ["Al", 0.5287, 0.8529, 0.9429], ["P", 0.3754, 0.9069, 0.7203], ["Al", 0.1506, 0.6501, 0.6435], ["O", 0.1751, 0.1503, 0.6809], ["Al", 0.7063, 0.5705, 0.8022], ["O", 0.782, 0.1086, 0.7148], ["P", 0.9654, 0.8193, 0.8931], ["Al", 0.8138, 0.7081, 0.7032]]}, "structure_after_r2scan": {"lattice_angstrom": [[9.567, 5.524, 0.0], [-9.567, 5.524, 0.0], [0.0, 0.0, 47.489]], "sites_fractional": [["Ga", 0.0001, 0.4935, 0.5894], ["Ga", 0.1625, 0.8262, 0.5903], ["Ga", 0.9976, 0.9967, 0.5907], ["Ga", 0.159, 0.3236, 0.5922], ["Ga", 0.3292, 0.6644, 0.5905], ["Ga", 0.3314, 0.1647, 0.5923], ["Ga", 0.499, 0.4969, 0.5913], ["Ga", 0.6546, 0.824, 0.5898], ["Ga", 0.4992, 0.9912, 0.5927], ["Ga", 0.6666, 0.3358, 0.5922], ["Ga", 0.829, 0.6624, 0.587], ["Ga", 0.8264, 0.1649, 0.5897], ["N", 0.1623, 0.6619, 0.5761], ["N", 0.3311, 0.9952, 0.5793], ["N", 0.1619, 0.1619, 0.5771], ["N", 0.3285, 0.4925, 0.5795], ["N", 0.4939, 0.8275, 0.5748], ["N", 0.4991, 0.3306, 0.5778], ["N", 0.6631, 0.6621, 0.5759], ["N", 0.8275, 0.9946, 0.5791], ["N", 0.6593, 0.1662, 0.5779], ["N", 0.8346, 0.4973, 0.577], ["N", 0.9968, 0.8307, 0.577], ["N", 0.9977, 0.3267, 0.5764], ["Ga", 0.1667, 0.6664, 0.5357], ["Ga", 0.334, 0.9998, 0.5373], ["Ga", 0.1665, 0.1667, 0.5364], ["Ga", 0.3326, 0.4989, 0.5371], ["Ga", 0.499, 0.8331, 0.5354], ["Ga", 0.5, 0.3327, 0.5367], ["Ga", 0.6653, 0.6661, 0.5354], ["Ga", 0.8325, 0.9992, 0.5367], ["Ga", 0.6645, 0.1665, 0.5367], ["Ga", 0.8334, 0.4987, 0.5358], ["Ga", 0.0004, 0.8337, 0.5357], ["Ga", 0.0005, 0.3325, 0.5358], ["N", 0.0, 0.5, 0.5227], ["N", 0.1667, 0.8333, 0.5227], ["N", 0.0, 0.0, 0.5227], ["N", 0.1667, 0.3333, 0.5227], ["N", 0.3333, 0.6667, 0.5227], ["N", 0.3333, 0.1667, 0.5227], ["N", 0.5, 0.5, 0.5227], ["N", 0.6667, 0.8333, 0.5227], ["N", 0.5, 0.0, 0.5227], ["N", 0.6667, 0.3333, 0.5227], ["N", 0.8333, 0.6667, 0.5227], ["N", 0.8333, 0.1667, 0.5227], ["Ga", 0.0, 0.5, 0.4814], ["Ga", 0.1667, 0.8333, 0.4814], ["Ga", 0.0, 0.0, 0.4814], ["Ga", 0.1667, 0.3333, 0.4814], ["Ga", 0.3333, 0.6667, 0.4814], ["Ga", 0.3333, 0.1667, 0.4814], ["Ga", 0.5, 0.5, 0.4814], ["Ga", 0.6667, 0.8333, 0.4814], ["Ga", 0.5, 0.0, 0.4814], ["Ga", 0.6667, 0.3333, 0.4814], ["Ga", 0.8333, 0.6667, 0.4814], ["Ga", 0.8333, 0.1667, 0.4814], ["N", 0.1667, 0.6667, 0.468], ["N", 0.3333, 1.0, 0.468], ["N", 0.1667, 0.1667, 0.468], ["N", 0.3333, 0.5, 0.468], ["N", 0.5, 0.8333, 0.468], ["N", 0.5, 0.3333, 0.468], ["N", 0.6667, 0.6667, 0.468], ["N", 0.8333, 1.0, 0.468], ["N", 0.6667, 0.1667, 0.468], ["N", 0.8333, 0.5, 0.468], ["N", 0.0, 0.8333, 0.468], ["N", 1.0, 0.3333, 0.468], ["Ga", 0.1667, 0.6667, 0.4268], ["Ga", 0.3333, 1.0, 0.4268], ["Ga", 0.1667, 0.1667, 0.4268], ["Ga", 0.3333, 0.5, 0.4268], ["Ga", 0.5, 0.8333, 0.4268], ["Ga", 0.5, 0.3333, 0.4268], ["Ga", 0.6667, 0.6667, 0.4268], ["Ga", 0.8333, 1.0, 0.4268], ["Ga", 0.6667, 0.1667, 0.4268], ["Ga", 0.8333, 0.5, 0.4268], ["Ga", 0.0, 0.8333, 0.4268], ["Ga", 1.0, 0.3333, 0.4268], ["N", 0.0, 0.5, 0.4133], ["N", 0.1667, 0.8333, 0.4133], ["N", 0.0, 0.0, 0.4133], ["N", 0.1667, 0.3333, 0.4133], ["N", 0.3333, 0.6667, 0.4133], ["N", 0.3333, 0.1667, 0.4133], ["N", 0.5, 0.5, 0.4133], ["N", 0.6667, 0.8333, 0.4133], ["N", 0.5, 0.0, 0.4133], ["N", 0.6667, 0.3333, 0.4133], ["N", 0.8333, 0.6667, 0.4133], ["N", 0.8333, 0.1667, 0.4133], ["Ga", 0.0, 0.5, 0.3721], ["Ga", 0.1667, 0.8333, 0.3721], ["Ga", 0.0, 0.0, 0.3721], ["Ga", 0.1667, 0.3333, 0.3721], ["Ga", 0.3333, 0.6667, 0.3721], ["Ga", 0.3333, 0.1667, 0.3721], ["Ga", 0.5, 0.5, 0.3721], ["Ga", 0.6667, 0.8333, 0.3721], ["Ga", 0.5, 0.0, 0.3721], ["Ga", 0.6667, 0.3333, 0.3721], ["Ga", 0.8333, 0.6667, 0.3721], ["Ga", 0.8333, 0.1667, 0.3721], ["N", 0.1667, 0.6667, 0.3586], ["N", 0.3333, 1.0, 0.3586], ["N", 0.1667, 0.1667, 0.3586], ["N", 0.3333, 0.5, 0.3586], ["N", 0.5, 0.8333, 0.3586], ["N", 0.5, 0.3333, 0.3586], ["N", 0.6667, 0.6667, 0.3586], ["N", 0.8333, 1.0, 0.3586], ["N", 0.6667, 0.1667, 0.3586], ["N", 0.8333, 0.5, 0.3586], ["N", 0.0, 0.8333, 0.3586], ["N", 1.0, 0.3333, 0.3586], ["H", 0.3333, 1.0, 0.3371], ["H", 0.1667, 0.1667, 0.3371], ["H", 0.3333, 0.5, 0.3371], ["H", 0.5, 0.8333, 0.3371], ["H", 0.6667, 0.6667, 0.3371], ["H", 0.6667, 0.1667, 0.3371], ["H", 0.8333, 0.5, 0.3371], ["H", 0.0, 0.8333, 0.3371], ["H", 1.0, 0.3333, 0.3371], ["Ga", 0.0248, 0.5004, 0.9959], ["Ga", 0.1735, 0.8381, 0.9988], ["Ga", 0.0056, 0.0069, 0.0056], ["Ga", 0.1721, 0.3524, 0.998], ["Ga", 0.3461, 0.6723, 0.9978], ["Ga", 0.3394, 0.1667, 0.9985], ["Ga", 0.5024, 0.5032, 0.0013], ["Ga", 0.6724, 0.8377, 0.9999], ["Ga", 0.5007, 1.0, 0.0], ["Ga", 0.6703, 0.3418, 0.0048], ["Ga", 0.838, 0.6711, 0.9993], ["Ga", 0.8349, 0.1838, 0.9997], ["N", 0.1756, 0.673, 0.0119], ["N", 0.3351, 0.9998, 0.0141], ["N", 0.1729, 0.1781, 0.011], ["N", 0.3407, 0.5066, 0.0145], ["N", 0.5087, 0.8388, 0.0139], ["N", 0.5007, 0.3363, 0.0149], ["N", 0.6712, 0.6714, 0.0134], ["N", 0.8381, 0.0114, 0.0117], ["N", 0.6649, 0.1686, 0.0137], ["N", 0.8438, 0.5074, 0.0136], ["N", 0.0075, 0.8399, 0.0135], ["N", 0.0002, 0.3334, 0.015], ["Ga", 0.1674, 0.6666, 0.0534], ["Ga", 0.3333, 0.9994, 0.0545], ["Ga", 0.1699, 0.1712, 0.0541], ["Ga", 0.3342, 0.5013, 0.0547], ["Ga", 0.4999, 0.833, 0.0544], ["Ga", 0.4994, 0.3337, 0.0552], ["Ga", 0.6669, 0.6667, 0.0544], ["Ga", 0.8323, 0.0017, 0.0546], ["Ga", 0.6658, 0.1658, 0.0549], ["Ga", 0.8366, 0.5023, 0.0542], ["Ga", 0.0013, 0.8323, 0.0549], ["Ga", 0.0001, 0.3342, 0.0549], ["N", 0.0, 0.5, 0.0682], ["N", 0.1667, 0.8333, 0.0682], ["N", 0.0, 0.0, 0.0682], ["N", 0.1667, 0.3333, 0.0682], ["N", 0.3333, 0.6667, 0.0682], ["N", 0.3333, 0.1667, 0.0682], ["N", 0.5, 0.5, 0.0682], ["N", 0.6667, 0.8333, 0.0682], ["N", 0.5, 0.0, 0.0682], ["N", 0.6667, 0.3333, 0.0682], ["N", 0.8333, 0.6667, 0.0682], ["N", 0.8333, 0.1667, 0.0682], ["Ga", 0.0, 0.5, 0.1094], ["Ga", 0.1667, 0.8333, 0.1094], ["Ga", 0.0, 0.0, 0.1094], ["Ga", 0.1667, 0.3333, 0.1094], ["Ga", 0.3333, 0.6667, 0.1094], ["Ga", 0.3333, 0.1667, 0.1094], ["Ga", 0.5, 0.5, 0.1094], ["Ga", 0.6667, 0.8333, 0.1094], ["Ga", 0.5, 0.0, 0.1094], ["Ga", 0.6667, 0.3333, 0.1094], ["Ga", 0.8333, 0.6667, 0.1094], ["Ga", 0.8333, 0.1667, 0.1094], ["N", 0.1667, 0.6667, 0.1229], ["N", 0.3333, 1.0, 0.1229], ["N", 0.1667, 0.1667, 0.1229], ["N", 0.3333, 0.5, 0.1229], ["N", 0.5, 0.8333, 0.1229], ["N", 0.5, 0.3333, 0.1229], ["N", 0.6667, 0.6667, 0.1229], ["N", 0.8333, 1.0, 0.1229], ["N", 0.6667, 0.1667, 0.1229], ["N", 0.8333, 0.5, 0.1229], ["N", 0.0, 0.8333, 0.1229], ["N", 1.0, 0.3333, 0.1229], ["Ga", 0.1667, 0.6667, 0.1641], ["Ga", 0.3333, 1.0, 0.1641], ["Ga", 0.1667, 0.1667, 0.1641], ["Ga", 0.3333, 0.5, 0.1641], ["Ga", 0.5, 0.8333, 0.1641], ["Ga", 0.5, 0.3333, 0.1641], ["Ga", 0.6667, 0.6667, 0.1641], ["Ga", 0.8333, 1.0, 0.1641], ["Ga", 0.6667, 0.1667, 0.1641], ["Ga", 0.8333, 0.5, 0.1641], ["Ga", 0.0, 0.8333, 0.1641], ["Ga", 1.0, 0.3333, 0.1641], ["N", 0.0, 0.5, 0.1775], ["N", 0.1667, 0.8333, 0.1775], ["N", 0.0, 0.0, 0.1775], ["N", 0.1667, 0.3333, 0.1775], ["N", 0.3333, 0.6667, 0.1775], ["N", 0.3333, 0.1667, 0.1775], ["N", 0.5, 0.5, 0.1775], ["N", 0.6667, 0.8333, 0.1775], ["N", 0.5, 0.0, 0.1775], ["N", 0.6667, 0.3333, 0.1775], ["N", 0.8333, 0.6667, 0.1775], ["N", 0.8333, 0.1667, 0.1775], ["Ga", 0.0, 0.5, 0.2188], ["Ga", 0.1667, 0.8333, 0.2188], ["Ga", 0.0, 0.0, 0.2188], ["Ga", 0.1667, 0.3333, 0.2188], ["Ga", 0.3333, 0.6667, 0.2188], ["Ga", 0.3333, 0.1667, 0.2188], ["Ga", 0.5, 0.5, 0.2188], ["Ga", 0.6667, 0.8333, 0.2188], ["Ga", 0.5, 0.0, 0.2188], ["Ga", 0.6667, 0.3333, 0.2188], ["Ga", 0.8333, 0.6667, 0.2188], ["Ga", 0.8333, 0.1667, 0.2188], ["N", 0.1667, 0.6667, 0.2322], ["N", 0.3333, 1.0, 0.2322], ["N", 0.1667, 0.1667, 0.2322], ["N", 0.3333, 0.5, 0.2322], ["N", 0.5, 0.8333, 0.2322], ["N", 0.5, 0.3333, 0.2322], ["N", 0.6667, 0.6667, 0.2322], ["N", 0.8333, 1.0, 0.2322], ["N", 0.6667, 0.1667, 0.2322], ["N", 0.8333, 0.5, 0.2322], ["N", 0.0, 0.8333, 0.2322], ["N", 1.0, 0.3333, 0.2322], ["H", 0.3333, 1.0, 0.2537], ["H", 0.1667, 0.1667, 0.2537], ["H", 0.3333, 0.5, 0.2537], ["H", 0.5, 0.8333, 0.2537], ["H", 0.6667, 0.6667, 0.2537], ["H", 0.6667, 0.1667, 0.2537], ["H", 0.8333, 0.5, 0.2537], ["H", 0.0, 0.8333, 0.2537], ["H", 1.0, 0.3333, 0.2537], ["N", 0.582, 0.8923, 0.9065], ["O", 0.9393, 0.3011, 0.6805], ["Al", 0.6903, 0.0865, 0.6508], ["O", 0.3208, 0.212, 0.8695], ["Al", 0.0633, 0.6843, 0.9394], ["Al", 0.6939, 0.843, 0.8887], ["O", 0.9419, 0.7707, 0.8629], ["O", 0.8376, 0.3319, 0.7731], ["O", 0.2708, 0.859, 0.6985], ["O", 0.7683, 0.3203, 0.7143], ["Al", 0.1601, 0.1505, 0.6447], ["Al", 0.4985, 0.3214, 0.9487], ["N", 0.0796, 0.4795, 0.8214], ["Al", 0.485, 0.3507, 0.8792], ["P", 0.8712, 0.2675, 0.7103], ["O", 0.6851, 0.8555, 0.9606], ["Al", 0.9775, 0.7161, 0.7633], ["P", 0.2759, 0.1909, 0.8383], ["N", 0.1545, 0.0348, 0.831], ["Al", 0.7607, 0.7704, 0.9404], ["O", 0.2688, 0.6953, 0.7975], ["P", 0.2287, 0.9911, 0.7574], ["P", 0.4847, 0.801, 0.6392], ["N", 0.1761, 0.4479, 0.7753], ["P", 0.8123, 0.3848, 0.9498], ["P", 0.52, 0.6125, 0.8428], ["O", 0.2269, 0.2988, 0.8317], ["N", 0.5393, 0.96, 0.6295], ["O", 0.7959, 0.468, 0.8133], ["Al", 0.1361, 0.8892, 0.8543], ["Al", 0.5943, 0.2191, 0.7006], ["O", 0.9694, 0.7076, 0.913], ["O", 0.9688, 0.7148, 0.7258], ["O", 0.3122, 0.1841, 0.629], ["O", 0.8653, 0.8588, 0.9072], ["O", 0.4134, 0.027, 0.91], ["O", 0.0539, 0.1779, 0.7865], ["P", 0.6086, 0.0646, 0.8264], ["Al", 0.3557, 0.0009, 0.9441], ["O", 0.488, 0.9696, 0.9614], ["O", 0.7039, 0.41, 0.63], ["O", 0.8315, 0.2679, 0.9625], ["Al", 0.0335, 0.0084, 0.8006], ["O", 0.8242, 0.2101, 0.6269], ["Al", 0.0868, 0.2915, 0.7543], ["O", 0.4956, 0.4729, 0.9627], ["O", 0.7882, 0.0127, 0.6633], ["O", 0.9755, 0.0121, 0.7128], ["N", 0.6951, 0.5576, 0.6746], ["O", 0.8137, 0.6705, 0.6283], ["N", 0.6582, 0.9603, 0.8175], ["O", 0.5973, 0.2986, 0.7836], ["O", 0.4777, 0.5444, 0.701], ["O", 0.2055, 0.0326, 0.7253], ["O", 0.0882, 0.6186, 0.6772], ["P", 0.449, 0.1728, 0.7962], ["P", 0.7499, 0.913, 0.8355], ["Al", 0.136, 0.3409, 0.8079], ["N", 0.7337, 0.2319, 0.8228], ["P", 0.2464, 0.5568, 0.9442], ["O", 0.515, 0.3294, 0.7023], ["P", 0.7559, 0.3349, 0.8894], ["O", 0.1233, 0.9422, 0.891], ["Al", 0.2535, 0.6697, 0.8344], ["O", 0.4462, 0.8097, 0.7239], ["O", 0.176, 0.2387, 0.7306], ["O", 0.4947, 0.7875, 0.6712], ["O", 0.4933, 0.5033, 0.8652], ["O", 0.6237, 0.1708, 0.6692], ["O", 0.1072, 0.2727, 0.632], ["Al", 0.9799, 0.8116, 0.6425], ["O", 0.8115, 0.9929, 0.8632], ["O", 0.184, 0.841, 0.9583], ["Al", 0.4712, 0.5267, 0.9281], ["N", 0.3475, 0.1272, 0.7707], ["N", 0.3684, 0.1549, 0.9608], ["O", 0.6722, 0.3649, 0.9645], ["O", 0.4896, 0.0593, 0.72], ["Al", 0.9805, 0.3203, 0.6449], ["O", 0.288, 0.8874, 0.7492], ["P", 0.7414, 0.3212, 0.795], ["N", 0.1447, 0.4521, 0.9683], ["P", 0.6807, 0.5267, 0.6416], ["O", 0.852, 0.7255, 0.9627], ["N", 0.6532, 0.7585, 0.8521], ["O", 0.8608, 0.9124, 0.8155], ["P", 0.1324, 0.1119, 0.7122], ["N", 0.3881, 0.6829, 0.9585], ["O", 0.9398, 0.5302, 0.961], ["Al", 0.9002, 0.4067, 0.8358], ["O", 0.6433, 0.354, 0.8739], ["O", 0.7112, 0.1823, 0.8923], ["O", 0.586, 0.7571, 0.6254], ["O", 0.8199, 0.6709, 0.7783], ["O", 0.5291, 0.0334, 0.8539], ["O", 0.9699, 0.7957, 0.6787], ["Al", 0.0846, 0.7437, 0.6971], ["N", 0.4227, 0.2413, 0.8221], ["Al", 0.5299, 0.7285, 0.7023], ["P", 0.1387, 0.5589, 0.7881], ["O", 0.4842, 0.38, 0.9152], ["O", 0.0455, 0.6032, 0.7724], ["O", 0.1663, 0.6159, 0.9274], ["O", 0.8904, 0.4117, 0.8712], ["P", 0.5824, 0.4884, 0.7011], ["O", 0.4968, 0.0587, 0.8028], ["O", 0.3879, 0.6243, 0.8394], ["O", 0.687, 0.5625, 0.7249], ["O", 0.0238, 0.9808, 0.6303], ["Al", 0.5468, 0.0221, 0.892], ["N", 0.7943, 0.4093, 0.9188], ["O", 0.5653, 0.5673, 0.8151], ["O", 0.5435, 0.5052, 0.6295], ["O", 0.6233, 0.6742, 0.9168], ["N", 0.0844, 0.9087, 0.7732], ["O", 0.7182, 0.8046, 0.7059], ["Al", 0.8162, 0.9856, 0.6971], ["O", 0.299, 0.4887, 0.9223], ["O", 0.0386, 0.4841, 0.6275], ["N", 0.3254, 0.6946, 0.6295], ["O", 0.992, 0.3324, 0.7309], ["O", 0.2069, 0.782, 0.8492], ["O", 0.1063, 0.7735, 0.6283], ["Al", 0.5325, 0.8512, 0.9428], ["P", 0.3825, 0.9052, 0.7213], ["Al", 0.1532, 0.6492, 0.644], ["O", 0.1794, 0.1473, 0.6817], ["Al", 0.7155, 0.5716, 0.8035], ["O", 0.7914, 0.1083, 0.7159], ["P", 0.9738, 0.82, 0.8937], ["Al", 0.8218, 0.7077, 0.7045]]}, "definitions": "The barrier for holes is the channel's valence edge less the insulator's, and that for electrons is the insulator's conduction edge less the channel's. By our own rule, the glass's valence edge passes over one filled level for every 20 anions, which in oxides usually puts it 0.2 to 0.7 eV under the highest, and with nitrogen can put it further. Its conduction edge passes over up to as many empty levels that are spread over fewer than ten atoms.", "run_times": ["r²SCAN and HSE06 on the channel's crystal (4 atoms): 11 s on 16 vCPUs (Intel Xeon).", "melt, quench and vibrations of the glass with PET-MAD, 6 runs (123 atoms): 1,930 to 3,199 s each on 4 vCPUs (AMD EPYC).", "r²SCAN relaxation of the glass in the DFT code, 4 runs (123 atoms): 199 to 381 s each on 16 vCPUs (Intel Xeon).", "levels of the glass in the DFT code, once with HSE06 and twice with dielectric-dependent PBE0, 4 runs (123 atoms): 286 to 351 s each on 16 vCPUs (Intel Xeon).", "r²SCAN relaxation of the glass in the DFT code, with no result, 2 runs: 347 to 522 s each on 16 vCPUs (Intel Xeon).", "melt and quench of the insulator on the channel with PET-MAD, 10 runs (299 atoms): 943 to 1,891 s each on 16 vCPUs (AMD EPYC, Intel Xeon).", "r²SCAN relaxation of the stack in the DFT code, 10 runs (389 atoms): 384 to 1,148 s each on 16 vCPUs (Intel Xeon)."]}